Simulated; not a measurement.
{"formula": "TaMnIrPt", "space_group": "Pmmm", "property": "plasma frequency and Fermi velocity", "method": {"name": "r²SCAN", "program": "The DFT code and BoltzTraP2 26.3.1", "known_error": "In our tests on 28 metals, its plasma frequencies missed the measured ones by 13% in the median and were mostly too high, most of all in the magnets Fe and FeSn, at 1.7 and 2.6 times the measured."}, "notes": ["BoltzTraP2 interpolated the bands from 546 irreducible k-points. The sums over the Fermi surface are at 300 K, without spin–orbit coupling. The plasma frequency is Drude's, unscreened. All electrons are taken to have one mean free path λ, which isn't calculated. Correlations that make electrons heavier are left out.", "These are the figures of the magnetic order that is given, and can change much with that order.", "The remaining notes are on the crystal's structure and ground state.", "r²SCAN can give a metal moments that are too large, or that the real one lacks, and can choose the wrong order."], "values": {"plasma_frequency_eV": 4.64, "rms_fermi_velocity_1e5_m_per_s": 4.92, "resistivity_times_mean_free_path_1e-16_ohm_m2": 12.8, "lowest_plasma_frequency_eV": 4.34, "highest_plasma_frequency_eV": 4.99, "resistivity_times_mean_free_path_along_best_axis_1e-16_ohm_m2": 12.4, "resistivity_times_mean_free_path_along_worst_axis_1e-16_ohm_m2": 13.5, "spin_polarisation_of_current_percent": -65}, "structure": {"cell": {"a": 3.879, "b": 3.816, "c": 4.036}, "sites": [["Ta", "1a", 0, 0, 0], ["Mn", "1d", 0.5, 0, 0.5], ["Ir", "1f", 0.5, 0.5, 0], ["Pt", "1g", 0, 0.5, 0.5]], "relaxed_in": "r²SCAN", "starting_structure": "a calculated one from the Alexandria database"}, "ground_state": {"method": "r²SCAN", "program": "dft", "energy_above_hull_meV_per_atom": 91, "magnetic_order": "ferromagnetic"}, "notes_on_the_results": {"notes": ["The plasma frequency is 4.99 eV along b, 4.58 along a and 4.34 along c, with a root mean square of 4.64.", "The resistivity times λ is 12.4 × 10⁻¹⁶ Ω m² along b, 12.6 along a and 13.5 along c, with a harmonic mean of 12.8.", "The mean plasma frequency is 1.96 eV for the majority spin and 4.21 eV for the minority spin, which add in squares. In these sums the two spins have 0.05 and 0.46 states per eV and atom, with root-mean-square velocities of 6.35 and 4.72 × 10⁵ m/s. With one relaxation time, the current's spin polarisation is 65%, in favour of the minority spin."]}, "run_times": {"this_property": ["r²SCAN single point with band energies, 3 runs (4 atoms, 3,456 k-points, spin-polarised): from 16 s (bands at 219 k-points) to 23 s (bands at 546 k-points) on 16 vCPUs (AMD EPYC), summing to 60 s.", "BoltzTraP2, band interpolation and Boltzmann transport, 2 runs (4 atoms, 10 bands): 13 s (219 irreducible k-points) and 17 s (546 irreducible k-points) on 4 vCPUs (AMD EPYC).", "Together these used 18 vCPU-minutes."]}}